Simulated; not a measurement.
{"formula": "Sc3Ag", "space_group": "Imma", "property": "magnetic ground state among collinear orders", "method": {"name": "r²SCAN", "program": "dft", "known_error": "On metals with no moment on V to Ni or in an f shell in our tests, it told rightly whether a magnet has a net moment or is an antiferromagnet in 4 of 7, gave moments to 7 of 18 that have no magnetic order, and made weak magnets' moments several times too large. Its competing phases and elements may have used any of our builds. Put on one zero, their energies agreed within 0.13 meV per atom in nine of ten, but about one magnetic run in fifty ended in another state."}, "values": {"magnetic_order": "none", "kind_of_order_is_decided_in_this_method": true, "net_moment_μB_per_formula_unit": 0.0}, "structure": {"cell": {"a": 6.316, "b": 8.822, "c": 6.387}, "sites": [["Sc", "4e", 0, 0.25, 0.0884], ["Sc", "8g", 0.25, 0.5481, 0.25], ["Ag", "4e", 0, 0.25, 0.5036]], "relaxed_in": "r²SCAN", "starting_structure": "a calculated one from the Alexandria database"}, "ground_state": {"method": "r²SCAN", "program": "dft", "energy_above_hull_meV_per_atom": 16}, "notes_on_the_results": {"notes": ["No lower state came from starting with parallel spins."]}}